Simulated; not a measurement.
{"formula": "K3Cr(AsO4)2", "space_group": "P-3m1", "property": "electric field gradients and quadrupole couplings", "method": {"name": "r²SCAN+U (U = 1 eV on Cr)", "program": "dft", "known_error": "In our tests on 74 crystals, none a known magnet or with a U, 83 quadrupole couplings lay typically 10% from the measured ones, but small ones can be far off, and in four salts with nearly degenerate d orbitals Fe's Mössbauer splittings were mostly 1.6 to 3 times too large."}, "notes": ["The gradients are for atoms at rest. Vzz is the tensor's principal value of largest size. A coupling is the size of eQVzz/h, for the isotope's tabulated quadrupole moment Q (Stone, IAEA, INDC(NDS)-0833, 2021). A site's number counts its element's sites in the structure's order.", "The gradients are those of the magnetic state, whose order, uneven filling of the orbitals or slight distortion can give a site a gradient or an asymmetry that the structure's symmetry forbids. Where it makes a site's atoms differ, the largest is given. An NQR line leaves out the hyperfine field of that order, which would split it.", "The remaining notes are on the crystal's structure and ground state.", "In our tests on oxides, the gap in r²SCAN with a U missed measured ones by 0.5 eV on average, and was about as often too wide as too narrow.", "r²SCAN+U can choose the wrong magnetic order, or give one to a crystal that really has none."], "structure": {"cell": {"a": 5.555, "c": 7.465}, "sites": [["K", "1a", 0, 0, 0], ["K", "2d", "1/3", "2/3", 0.2958], ["Cr", "1b", 0, 0, 0.5], ["As", "2d", "1/3", "2/3", 0.7367], ["O", "2d", "1/3", "2/3", 0.9568], ["O", "6i", 0.1669, 0.8331, 0.6599]], "relaxed_in": "r²SCAN+U (U = 1 eV on Cr)", "starting_structure": "a calculated one from the Alexandria database"}, "values": {"sites": {"K1": {"Vzz_1e21_V_per_m2": -0.89, "asymmetry": 0.0, "isotope": "39K", "quadrupole_coupling_size_MHz": 1.3, "highest_NQR_line_MHz": 0.651}, "K2": {"Vzz_1e21_V_per_m2": 0.64, "asymmetry": 0.0, "isotope": "39K", "quadrupole_coupling_size_MHz": 0.931, "highest_NQR_line_MHz": 0.466}, "Cr": {"Vzz_1e21_V_per_m2": -0.177, "asymmetry": 0.24, "isotope": "53Cr", "quadrupole_coupling_size_MHz": 0.641, "highest_NQR_line_MHz": 0.324}, "As": {"Vzz_1e21_V_per_m2": -9.22, "asymmetry": 0.0, "Vzz_axis": "along c (towards a neighbouring O)", "isotope": "75As", "quadrupole_coupling_size_MHz": 69.3, "highest_NQR_line_MHz": 34.7}, "O1": {"Vzz_1e21_V_per_m2": 13.8, "asymmetry": 0.0, "isotope": "17O", "quadrupole_coupling_size_MHz": 8.55, "highest_NQR_line_MHz": 2.57}, "O2": {"Vzz_1e21_V_per_m2": 14.2, "asymmetry": 0.05, "isotope": "17O", "quadrupole_coupling_size_MHz": 8.8, "highest_NQR_line_MHz": 2.64}}}, "ground_state": {"method": "r²SCAN+U", "program": "dft", "energy_above_hull_meV_per_atom": 41, "magnetic_order": "antiferromagnetic"}, "notes_on_the_results": {"notes": ["By Löwdin's projections, As's p orbital along the axis of Vzz holds 0.70 electrons, and the two across it 0.69 each on average. These counts move charge from anions to cations, so they compare only between sites with like neighbours, and to about 0.03 electron. In our tests an imbalance of under 0.2 electron followed the gradient poorly."]}, "run_times": {"this_property": ["r²SCAN+U single point with electric field gradients (28 atoms, 144 k-points, spin-polarised): 48 s on 16 vCPUs (Intel Xeon).", "r²SCAN+U single point (28 atoms, 144 k-points, spin-polarised): 48 s on 16 vCPUs (Intel Xeon).", "Together these used 26 vCPU-minutes."]}}